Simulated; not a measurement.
{"formula": "KPtPaTe3", "space_group": "Cmcm", "property": "spin–orbit splittings at the band edges", "method": {"name": "r²SCAN with spin–orbit coupling", "program": "dft", "known_error": "In our tests on 11 semiconductors with no atom heavier than tellurium, r²SCAN's split-off energies were typically 5% under the measured ones (in Carrier and Wei, arXiv:cond-mat/0403409), while its gaps are usually too narrow, and its spin splittings have had only one test against measurement (Sakano et al., arXiv:1205.3005)."}, "notes": ["The bands, and so the gap, were made self-consistent with spin–orbit coupling, with no atom moved.", "The crystal has an inversion, which with time reversal keeps every level twofold, so no band's spins are split.", "Coordinates of k are in the reciprocal axes of the conventional cell.", "The remaining notes are on the crystal's structure and ground state.", "Few compounds of Pa have been made, so a missing competing phase is likelier than usual.", "The ground state's two gaps alone don't show whether spin–orbit coupling has inverted the bands.", "Without spin–orbit coupling, a narrow gap in r²SCAN+rVV10 of a compound of Sb, Te, Hg or Tl can be too wide as well as too narrow.", "With spin–orbit coupling a gap in r²SCAN+rVV10 is usually too narrow, unless the bands are inverted, so it needn't be nearer the real one than the gap without."], "caution": "Some of these results are doubtful; see the notes after them.", "structure": {"cell": {"a": 4.232, "b": 15.841, "c": 10.871}, "sites": [["K", "4c", 0, 0.2469, 0.25], ["Pt", "4c", 0, 0.5254, 0.25], ["Pa", "4a", 0, 0, 0], ["Te", "4c", 0, 0.9219, 0.25], ["Te", "8f", 0, 0.3671, 0.5593]], "relaxed_in": "r²SCAN+rVV10", "starting_structure": "a calculated one from the Alexandria database"}, "values": {"r²SCAN_gap_without_the_coupling_eV": 0.35, "r²SCAN_gap_with_the_coupling_eV": 0.23, "valence_top_at": "zone-boundary point k = (0, 1, 0)", "conduction_bottom_at": "near k = (0.5, 0.17, 0)", "valence_spin_splitting_meV": 0, "valence_spin_splitting_coefficient_α_eV_Å": 0, "conduction_spin_splitting_meV": 0, "conduction_spin_splitting_coefficient_α_eV_Å": 0}, "ground_state": {"method": "r²SCAN+rVV10", "program": "dft", "energy_above_hull_meV_per_atom": 35, "magnetic_order": "none"}, "notes_on_the_results": {"notes": ["In so narrow a gap the coupling may have inverted the bands, which this calculation doesn't check.", "Without the coupling, neither edge is a threefold level that lies clear of the other bands, so no split-off energy is given."]}, "run_times": {"this_property": ["r²SCAN single point, 2 runs (12 atoms): 19 s (48 k-points) and 30 s (120 k-points) on 4 vCPUs (Intel Xeon).", "r²SCAN single point with band energies (12 atoms, 81 k-points, bands at 72 k-points): 20 s on 16 vCPUs (Intel Xeon).", "r²SCAN single point with band energies (12 atoms, 81 k-points, bands at 10 k-points): 23 s on 4 vCPUs (Intel Xeon).", "r²SCAN+SOC single point with band energies (12 atoms, 40 k-points, with a search for the band edges over many further k-points): 27 s on 16 vCPUs (Intel Xeon).", "Together these used 17 vCPU-minutes."]}}